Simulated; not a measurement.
{"conductor": "NbP (TaAs type)", "space_group": "I4_1md (109)", "shape": "a free-standing (112) film whose faces are the two unlike sides of one cut, with the upper ending in Nb", "atoms_in_the_bare_cut's_repeat": "Nb16P16", "nominal_thickness_nm_at_r²SCAN's_lattice": 1.75, "series": ["The (112) films of NbP (TaAs type) whose faces are the two unlike sides of one cut, with the upper ending in Nb", "Conductors' bare films of about 1.8 nm in thickness"], "about": "The ballistic conductance counts the channels that are open along the current, with the atoms at rest. It's the most that this perfect periodic structure could pass, with ideal contacts, and isn't a resistivity: a real line conducts far less once it's longer than a mean free path, and roughness can scatter its surface's states most.", "method": "Plane-wave PAW DFT in VASP, in r²SCAN, PBEsol, RPBE and PBEsol+SOC, at 450 eV, with the datasets P and Nb_pv, about 15 Å of vacuum and no dipole correction. The structure is r²SCAN's, and in PBEsol and RPBE it's scaled evenly to that method's own bulk volume, without being relaxed again. PBEsol+SOC adds spin–orbit coupling to PBEsol's converged potential, without further self-consistency. The self-consistent run, which gives the work function, has a Gaussian smearing of 0.06 eV, and k-points that span 60 Å or more. In its fixed potential we took the bands and their slopes at 130 k-points in r²SCAN. Our own script then continued each level linearly across its cell of that mesh, found the chemical potential at 300 K, and averaged the number of open channels over the electrons' energies. The bulk's values are calculated likewise, along the same direction, with our tests' finer mesh and shorter step, which may still leave them a few per cent too high. The nominal thickness is that of a layer that holds the conductor's atoms at the bulk's mean volume for an atom. The excess energy is at 0 K, over as much of the bulk crystal as its atoms make. 1 fΩ m² is 10⁻¹⁵ Ω m², and one quantum is 77.5 µS.", "structure_found_by": "It's a flat cut through the crystal. It keeps r²SCAN's bulk lattice along its plane, in the shortest repeat. PBEsol relaxed all its atoms, both as cut and from a shaken start with no symmetry. The shaken one ended no lower, to within 9 meV, so r²SCAN then relaxed the other. Longer repeats and other packings weren't searched, so it needn't be the lowest form, and a real film might reconstruct or break up. r²SCAN's relaxation has 0.1 eV of smearing, and k-points that span 40 Å or more. With those it also tried a start with parallel moments and one with mixed signs. The cell is 0.022 eV lower with moments, so it was relaxed again with them, and the other methods start from those. Each method's final run also started from larger moments, whose state is taken, with no further relaxation, if it's over 3 meV lower. Another magnetic order may be lower still.", "tests": "Our sums gave free electrons' exact conductance within 1% in one, two and three dimensions, but they can miscount at a node or a small gap, usually upwards, unless the mesh there is very fine. Several metals' bulk conductances are within about 1% of those that a second code, our DFT code, gave by another method, and CoSi's and CuAl2's within 3%. A finer mesh moved most tested bulks' by at most about 1%. In seven films, of Cu, Ru, Mo, NiAl, MoP, CoSi and NbAs, a cutoff of 600 eV, 5 Å more vacuum, denser k-points or a finer mesh for the bands moved r²SCAN's conductance by at most 1.1%, its excess energy by 0.4% and its work function by 0.03 eV (0.7%). ", "lab_check": "The conductance hasn't been checked against measurements. The work functions missed our check, on 24 clean faces of ten elements, in films of 1.5 nm or more, against Derry, Kern and Worth's recommended values (as arXiv:1902.07811 quotes them). On average r²SCAN's were 0.28 eV (5.9%) off, PBEsol's 0.20 eV (4.2%) and RPBE's 0.41 eV (8.7%), mostly too low, where our mark was 5%. Their changes between faces were 38 to 43% off, against a mark of 35%, though about 89% had the right sign.", "doubts": ["Some of these results are doubtful; see the notes after them."], "results": {"r²SCAN": {"ballistic_conductance_along": {"[1-10]": {"in_quanta_of_2e2_over_h_per_nm_of_width": 2.81, "per_area_of_the_cross_section_per_fOhm_m2": 0.124, "the_bulk's_per_fOhm_m2": 0.0623, "over_the_bulk's": 1.99, "quanta_with_the_chemical_potential_shifted_by_eV": {"-0.2": 1.76, "-0.1": 2.15, "+0.1": 2.65, "+0.2": 3.57}, "percent_in_the_up_spin": 61, "conductivity_over_the_bulk's_if_all_states_had_one_lifetime": 0.586}, "[11-1]": {"in_quanta_of_2e2_over_h_per_nm_of_width": 3.0, "per_area_of_the_cross_section_per_fOhm_m2": 0.133, "the_bulk's_per_fOhm_m2": 0.035, "over_the_bulk's": 3.79, "quanta_with_the_chemical_potential_shifted_by_eV": {"-0.2": 2.55, "-0.1": 2.56, "+0.1": 2.51, "+0.2": 3.53}, "percent_in_the_up_spin": 62, "conductivity_over_the_bulk's_if_all_states_had_one_lifetime": 1.93}}, "density_of_states_at_the_chemical_potential_per_eV_and_atom_of_the_conductor": 0.376, "the_bulk's_density_of_states": 0.0444, "mean_of_the_two_faces'_work_functions_eV": 4.09, "excess_energy_eV_per_atom": 0.247, "excess_energy_per_nominal_surface_J_m2": 2.16, "moments_in_the_atoms'_spheres_muB": {"least": -0.03, "most": 0.66, "sum": 1.16}}, "PBEsol": {"lengths_scaled_by": 0.9912, "ballistic_conductance_along": {"[1-10]": {"in_quanta_of_2e2_over_h_per_nm_of_width": 3.54, "per_area_of_the_cross_section_per_fOhm_m2": 0.158, "the_bulk's_per_fOhm_m2": 0.0672, "over_the_bulk's": 2.35, "quanta_with_the_chemical_potential_shifted_by_eV": {"-0.2": 3.88, "-0.1": 3.67, "+0.1": 3.82, "+0.2": 4.41}, "conductivity_over_the_bulk's_if_all_states_had_one_lifetime": 1.15}, "[11-1]": {"in_quanta_of_2e2_over_h_per_nm_of_width": 2.47, "per_area_of_the_cross_section_per_fOhm_m2": 0.11, "the_bulk's_per_fOhm_m2": 0.0378, "over_the_bulk's": 2.92, "quanta_with_the_chemical_potential_shifted_by_eV": {"-0.2": 3.43, "-0.1": 2.95, "+0.1": 3.39, "+0.2": 5.08}, "conductivity_over_the_bulk's_if_all_states_had_one_lifetime": 1.59}}, "density_of_states_at_the_chemical_potential_per_eV_and_atom_of_the_conductor": 0.274, "the_bulk's_density_of_states": 0.0478, "mean_of_the_two_faces'_work_functions_eV": 4.14, "excess_energy_eV_per_atom": 0.267, "excess_energy_per_nominal_surface_J_m2": 2.37, "moments_in_the_atoms'_spheres_muB": "none"}, "RPBE": {"lengths_scaled_by": 1.0047, "ballistic_conductance_along": {"[1-10]": {"in_quanta_of_2e2_over_h_per_nm_of_width": 3.42, "per_area_of_the_cross_section_per_fOhm_m2": 0.151, "the_bulk's_per_fOhm_m2": 0.0644, "over_the_bulk's": 2.34, "quanta_with_the_chemical_potential_shifted_by_eV": {"-0.2": 3.56, "-0.1": 3.5, "+0.1": 3.78, "+0.2": 4.3}, "conductivity_over_the_bulk's_if_all_states_had_one_lifetime": 1.13}, "[11-1]": {"in_quanta_of_2e2_over_h_per_nm_of_width": 2.4, "per_area_of_the_cross_section_per_fOhm_m2": 0.106, "the_bulk's_per_fOhm_m2": 0.0364, "over_the_bulk's": 2.9, "quanta_with_the_chemical_potential_shifted_by_eV": {"-0.2": 3.33, "-0.1": 2.95, "+0.1": 3.4, "+0.2": 4.92}, "conductivity_over_the_bulk's_if_all_states_had_one_lifetime": 1.58}}, "density_of_states_at_the_chemical_potential_per_eV_and_atom_of_the_conductor": 0.291, "the_bulk's_density_of_states": 0.0503, "mean_of_the_two_faces'_work_functions_eV": 3.92, "excess_energy_eV_per_atom": 0.217, "excess_energy_per_nominal_surface_J_m2": 1.87, "moments_in_the_atoms'_spheres_muB": "none"}, "PBEsol+SOC": {"lengths_scaled_by": 0.9912, "ballistic_conductance_along": {"[1-10]": {"in_quanta_of_2e2_over_h_per_nm_of_width": 3.52, "per_area_of_the_cross_section_per_fOhm_m2": 0.157, "the_bulk's_per_fOhm_m2": 0.0602, "over_the_bulk's": 2.61, "quanta_with_the_chemical_potential_shifted_by_eV": {"-0.2": 3.81, "-0.1": 3.64, "+0.1": 3.79, "+0.2": 4.36}, "conductivity_over_the_bulk's_if_all_states_had_one_lifetime": 1.32}, "[11-1]": {"in_quanta_of_2e2_over_h_per_nm_of_width": 2.42, "per_area_of_the_cross_section_per_fOhm_m2": 0.108, "the_bulk's_per_fOhm_m2": 0.0344, "over_the_bulk's": 3.14, "quanta_with_the_chemical_potential_shifted_by_eV": {"-0.2": 3.24, "-0.1": 2.84, "+0.1": 3.24, "+0.2": 4.65}, "conductivity_over_the_bulk's_if_all_states_had_one_lifetime": 1.85}}, "density_of_states_at_the_chemical_potential_per_eV_and_atom_of_the_conductor": 0.279, "the_bulk's_density_of_states": 0.0472}}, "agreement_on_the_conductance_per_area": {"[1-10]": {"range_across_methods_as_percent_of_their_mean": 23, "it_is": "above the bulk's in every method"}, "[11-1]": {"range_across_methods_as_percent_of_their_mean": 24, "it_is": "above the bulk's in every method"}}, "inside_the_film": {"about": "In r²SCAN. The shares of the conductance along [1-10] weigh each state by its projections on the atoms' spheres, which favour d orbitals.", "layers": 16, "spacings_of_the_top_layers_in_the_bulk_and_here_A": [[0.363, 0.017], [1.827, 1.954], [0.363, 0.435]], "percent_of_the_conductance_by_layer_from_the_top": [["Nb2", 25.3], ["P2", 1.5], ["Nb2", 11.2], ["P2", 0.5], ["Nb2", 7.7], ["P2", 0.4], ["Nb2", 6.7], ["P2", 0.4], ["Nb2", 6.4], ["P2", 0.4], ["Nb2", 7.0], ["P2", 0.4], ["Nb2", 7.3], ["P2", 0.5], ["Nb2", 23.0], ["P2", 1.3]]}, "structure_in_r²SCAN": {"repeat_A": [[4.7377, 0.0, 0.0], [0.0, 6.2069, 0.0]], "currents'_directions": {"[1-10]": [1.0, 0.0, 0.0], "[11-1]": [0.0, -1.0, 0.0]}, "atoms_A": [["P", 3.484, 2.302, 7.449], ["P", 0.07, 5.406, 7.449], ["Nb", 1.165, 3.203, 7.952], ["Nb", 2.388, 0.099, 7.952], ["P", 1.208, 1.43, 9.696], ["P", 2.346, 4.533, 9.696], ["Nb", 3.562, 2.321, 10.025], ["Nb", -0.009, 5.425, 10.025], ["P", 3.55, 0.532, 11.882], ["P", 0.003, 3.636, 11.882], ["Nb", 1.188, 1.417, 12.25], ["Nb", 2.365, 4.521, 12.25], ["P", 1.183, 5.841, 14.076], ["P", 2.371, 2.738, 14.076], ["Nb", 3.555, 0.514, 14.433], ["Nb", -0.002, 3.617, 14.433], ["P", 3.551, 4.934, 16.262], ["P", 0.002, 1.831, 16.262], ["Nb", 1.186, 5.814, 16.629], ["Nb", 2.367, 2.711, 16.629], ["P", 1.187, 4.026, 18.473], ["P", 2.366, 0.922, 18.473], ["Nb", 3.557, 4.911, 18.803], ["Nb", -0.004, 1.807, 18.803], ["P", 3.537, 3.12, 20.61], ["P", 0.016, 0.016, 20.61], ["Nb", 1.187, 4.005, 21.045], ["Nb", 2.366, 0.901, 21.045], ["P", 1.184, 2.224, 22.999], ["P", 2.369, 5.328, 22.999], ["Nb", 3.573, 3.113, 23.016], ["Nb", -0.02, 0.01, 23.016]], "their_moments_muB": [0.0, 0.0, -0.01, -0.01, 0.0, 0.0, 0.0, 0.0, 0.0, 0.0, 0.0, 0.0, 0.0, 0.0, 0.0, 0.0, 0.0, 0.0, 0.0, 0.0, 0.0, 0.0, 0.0, 0.0, -0.01, -0.01, -0.01, -0.01, -0.02, -0.02, 0.65, 0.65]}, "notes_on_the_results": {"doubts": ["It has moments in r²SCAN, unlike the bulk in these runs. r²SCAN tends to overestimate a metal's moments, so they may be too large or spurious.", "The methods differ by over half on the largest moment, which is part of their spread."]}, "run_times": ["r²SCAN relaxation of a bulk crystal, in VASP, 2 runs (4 atoms): 45 to 303 s each on 16 vCPUs (AMD EPYC, Intel Xeon).", "r²SCAN bands of a bulk crystal, in VASP (4 atoms): 7,764 s on 32 vCPUs (AMD EPYC).", "PBEsol relaxation of a bulk crystal, in VASP, 2 runs (4 atoms): 20 to 93 s each on 16 vCPUs (AMD EPYC).", "PBEsol bands of a bulk crystal, in VASP (4 atoms): 2,304 s on 32 vCPUs (AMD EPYC).", "RPBE relaxation of a bulk crystal, in VASP, 2 runs (4 atoms): 23 to 115 s each on 16 vCPUs (AMD EPYC).", "RPBE bands of a bulk crystal, in VASP (4 atoms): 3,705 s on 32 vCPUs (AMD EPYC).", "PBEsol bands with spin–orbit coupling of a bulk crystal, in VASP (4 atoms): 16,345 s on 32 vCPUs (Intel Xeon).", "PBEsol relaxation of a film, in VASP, 2 runs (32 atoms): 1,413 to 2,728 s each on 32 vCPUs (Intel Xeon).", "r²SCAN relaxation of a film, in VASP, 2 runs (32 atoms): 6,201 to 11,140 s each on 32 vCPUs (AMD EPYC, Intel Xeon).", "r²SCAN single point of a film, in VASP, 3 runs (32 atoms): 3,062 to 8,661 s each on 32 vCPUs (AMD EPYC, Intel Xeon).", "r²SCAN bands of a film, in VASP (32 atoms): 22,927 s on 32 vCPUs (AMD EPYC).", "r²SCAN single point of a bulk crystal, in VASP (4 atoms): 1,030 s on 16 vCPUs (AMD EPYC).", "PBEsol bands of a film, in VASP (32 atoms): 8,979 s on 32 vCPUs (AMD EPYC).", "PBEsol single point of a film, in VASP (32 atoms): 1,360 s on 32 vCPUs (Intel Xeon).", "PBEsol single point of a bulk crystal, in VASP (4 atoms): 200 s on 16 vCPUs (Intel Xeon).", "RPBE bands of a film, in VASP (32 atoms): 7,661 s on 32 vCPUs (AMD EPYC).", "RPBE single point of a film, in VASP (32 atoms): 3,577 s on 32 vCPUs (Intel Xeon).", "RPBE single point of a bulk crystal, in VASP (4 atoms): 369 s on 16 vCPUs (AMD EPYC).", "PBEsol bands with spin–orbit coupling of a film, in VASP (32 atoms): 16,143 s on 32 vCPUs (AMD EPYC)."]}